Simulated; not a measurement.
{"formula": "RuIrO4", "space_group": "Cmmm", "property": "Mössbauer parameters", "of": {"nucleus": "99Ru"}, "method": {"name": "r²SCAN", "program": "dft", "known_error": "In our tests its isomer shifts missed 11 measured ones by 0.06 mm/s on average, of a range of 1.9."}, "notes": ["The parameters are for atoms at rest. Velocities are for the γ ray of 89.4 keV. The coupling is eQVzz, for the excited level's tabulated quadrupole moment Q of +231 mb (Stone, IAEA, INDC(NDS)-0833, 2021).", "The hyperfine field rests on the calculated magnetic order, leaves out its orbital and dipolar parts, which can be as large, and isn't given as a value. In our tests on two oxides, with parallel spins, it was 0.9 and 2.9 times the measured one.", "The isomer shift is against Ru metal, from the density at the nucleus by a straight line that is fitted to the measured shifts of 11 sites. Four of those are complex ions, which we calculated in salts of our own choice. We haven't compared this nucleus's calculated couplings with measured ones.", "Spin–orbit coupling is left out, which can move the gradients at and beside Ir. In our tests it moved some heavy elements' by next to nothing, and Bi's in Bi₂Se₃ by over half.", "The gradients are those of the magnetic state, whose order, uneven filling of the orbitals or slight distortion can give a site a gradient or an asymmetry that the structure's symmetry forbids.", "The gradient at Ru depends on how its open d shell is filled, which spin–orbit coupling, left out here, can change. In our tests on four salts of Fe with nearly degenerate d orbitals, the splittings were mostly 1.6 to 3 times too large.", "Where the asymmetry is near 1, the signs and Vzz's axis say little.", "The remaining notes are on the crystal's structure and ground state.", "Without a U, r²SCAN can turn an insulating oxide or halide with moments into a metal.", "The magnetic orders were compared without spin–orbit coupling, which is strong on Ru, and can change which is lowest.", "r²SCAN can give a metal moments that are too large, or that the real one lacks, and can choose the wrong order."], "structure": {"cell": {"a": 6.344, "b": 6.348, "c": 3.137}, "sites": [["Ru", "2a", 0, 0, 0], ["Ir", "2c", 0.5, 0, 0.5], ["O", "4g", 0.307, 0, 0], ["O", "4j", 0, 0.1919, 0.5]], "relaxed_in": "r²SCAN", "starting_structure": "a calculated one from the Open Quantum Materials Database"}, "values": {"sites": {"Ru": {"isomer_shift_mm_per_s": -0.27, "quadrupole_coupling_mm_per_s": 1.04, "Vzz_1e21_V_per_m2": 13.4, "asymmetry": 0.86, "Vzz_axis": "along a (towards a neighbouring O)", "contact_hyperfine_field_T": null}}}, "ground_state": {"method": "r²SCAN", "program": "dft", "energy_above_hull_meV_per_atom": 0, "magnetic_order": "antiferromagnetic"}, "notes_on_the_results": {"notes": ["At Ru the calculation gives a contact hyperfine field of size 15.8 T.", "By Löwdin's projections, Ru's d orbitals hold 6.31 electrons, and dxy + dx²−y² − (dxz + dyz)/2 − dz² is +0.47, with z along the axis of Vzz. These counts move charge from anions to cations, so they compare only between sites with like neighbours, and to about 0.03 electron. A positive imbalance makes Vzz more positive, but uneven p orbitals, which aren't counted, often outweigh it.", "The remaining notes are on the crystal's structure and ground state.", "The crystal's relaxation began in space group P2/m with 6 atoms in the primitive cell, and ended within 0.03 Å of the higher symmetry of space group Cmmm."]}, "run_times": {"this_property": ["r²SCAN single point with electric field gradients, 2 runs (12 atoms, spin-polarised): 23 s (672 k-points) and 43 s (1,400 k-points) on 16 vCPUs (AMD EPYC).", "r²SCAN single point (12 atoms, 672 k-points, spin-polarised): 27 s on 16 vCPUs (AMD EPYC).", "Together these used 25 vCPU-minutes."]}}